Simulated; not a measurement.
{"formula": "LiLa4NiO8", "space_group": "Cmmm", "property": "surface energy and band edges", "of": {"face": "(1 1 0)", "terminations": ["Li, with La at 0.67 Å beneath it as cut", "La, with O at 0.21 Å and 2 O at 0.58 Å beneath it as cut"]}, "method": {"name": "r²SCAN+U (U = 2.4 eV on Ni) on a slab", "program": "dft"}, "notes": ["The cut breaks 21.6 La–O (2.56 to 2.71 Å) and 8.1 Li–O (1.92 to 2.31 Å) bonds per nm², for the two new faces together.", "The slab's two sides differ, so its energy and stress are their means, and any pair of numbers is in the order of the terminations.", "With a U, the d or f electrons at a face may have several states, and no other was sought.", "The slab is bare and stoichiometric. A learned potential (PET-OMat) chose its cut.", "The remaining notes are on the crystal's structure and ground state.", "In our tests on oxides, the gap in r²SCAN with a U missed measured ones by 0.5 eV on average, and was about as often too wide as too narrow.", "r²SCAN+U can choose the wrong magnetic order, or give one to a crystal that really has none."], "caution": "Some of these results are doubtful; see the notes after them.", "structure": {"cell": {"a": 5.312, "b": 12.866, "c": 5.315}, "sites": [["Li", "2a", 0, 0, 0], ["La", "4i", 0, 0.3628, 0], ["La", "4j", 0, 0.1364, 0.5], ["Ni", "2c", 0.5, 0, 0.5], ["O", "4i", 0, 0.1799, 0], ["O", "4j", 0, 0.3244, 0.5], ["O", "8o", 0.2543, 0, 0.2565]], "relaxed_in": "r²SCAN+U (U = 2.4 eV on Ni)", "starting_structure": "a calculated one from the Materials Project", "slab": {"atoms": 140, "thickness_A": 24.5, "surface_cell": {"a": 8.76, "b": 8.76, "gamma": 74.7}}}, "values": {"mean_surface_energy_J_per_m2": null, "ionisation_energy_eV": null, "electron_affinity_eV": null}, "ground_state": {"method": "r²SCAN+U", "program": "dft", "energy_above_hull_meV_per_atom": 0, "magnetic_order": "antiferromagnetic"}, "notes_on_the_results": {"notes": ["As cut, the slab has an electric field inside, from a polar cut or from charge that passes between its sides, and it wasn't relaxed. Another termination of this face needn't have one. Such a field tilts a slab's levels, and makes its energy depend on its thickness. So its figures are unreliable, and none is given as a value."], "on_the_method": {"known_error": "None applies, since it gives no value."}}, "run_times": {"this_property": ["The learned potential PET-OMat, first guess at the structure, which DFT may not use (28 atoms): 11 s on 4 vCPUs (AMD EPYC).", "The learned potential PET-OMat, screening and relaxations of candidate slabs, 4 runs: from 91 s (at most 96 atoms, 1 face) to 6.7 min (at most 200 atoms, 7 faces) on 16 vCPUs (AMD EPYC), summing to 13 min.", "r²SCAN+U relaxation in a fixed cell, 11 runs (spin-polarised): from 50 s (28 atoms, 36 k-points, 5 steps) to 5.8 min (140 atoms, 4 k-points, cell with vacuum, 7 steps) on 16 vCPUs (AMD EPYC), summing to 27 min.", "r²SCAN+U single point, 17 runs (spin-polarised): from 8 s (28 atoms, 36 k-points) to 18 min (140 atoms, 9 k-points, cell with vacuum) on 16 vCPUs (AMD EPYC), summing to 40 min.", "r²SCAN+U single point (140 atoms, 49 k-points, spin-polarised, cell with vacuum): 29 min on 32 vCPUs (AMD EPYC).", "r²SCAN+U single point with band energies, 4 runs (9 k-points, bands at 20 k-points, spin-polarised, cell with vacuum): from 3.9 min (84 atoms) to 13 min (140 atoms) on 16 vCPUs (AMD EPYC), summing to 26 min.", "r²SCAN+U single point with band energies (28 atoms, 18 k-points, bands at 1 k-point, spin-polarised): 22 s on 4 vCPUs (AMD EPYC).", "HSE06 single point with band energies (28 atoms, 18 k-points, bands at 4 k-points, spin-polarised): 55 s on 16 vCPUs (AMD EPYC).", "HSE06 single point, 3 runs (56 atoms, 4 k-points, spin-polarised, cell with vacuum): 75 min to 2.1 h each on 16 vCPUs (AMD EPYC), summing to 5.4 h.", "HSE06 single point (84 atoms, 4 k-points, spin-polarised, cell with vacuum): 4.4 h on 32 vCPUs (AMD EPYC).", "Together these used 272 vCPU-hours.", "These runs were for 5 cuts of its faces together."]}}